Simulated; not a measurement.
{"formula": "NiPdCuAl", "space_group": "I-4m2", "property": "Bader charges", "method": {"name": "r²SCAN, with Bader's analysis of the density", "program": "our DFT code", "known_error": "In our tests on over 100 crystals, our DFT code's and VASP's mean charges of an element differed by 0.01 e in the median, and by about 0.3 e at most, in perchlorates, where our DFT code's match a calculation with all the electrons."}, "notes": ["A Bader charge is not an oxidation state: in a salt it's usually smaller, and in an alloy it also counts how the atoms share the space.", "Our own script averages the atoms' charges, and gives any maximum of the density on a bond between two like atoms of a non-metal or metalloid to those atoms.", "Electrons between the atoms, as in an electride, count as an atom's unless the density has a maximum there."], "values": {"mean_charges_e": {"Ni": -0.53, "Pd": -1.28, "Cu": -0.05, "Al": 1.85}, "mean_basin_volumes_Å3": {"Ni": 13.6, "Pd": 18.6, "Cu": 11.6, "Al": 6.2}}, "structure": {"cell": {"a": 3.86, "c": 6.702}, "sites": [["Ni", "2a", 0, 0, 0], ["Pd", "2b", 0, 0, 0.5], ["Cu", "2c", 0, 0.5, 0.25], ["Al", "2d", 0, 0.5, 0.75]], "relaxed_in": "r²SCAN", "starting_structure": "a calculated one from the Alexandria database"}, "ground_state": {"method": "r²SCAN", "program": "our DFT code", "energy_above_hull_meV_per_atom": 40, "magnetic_order": "none"}, "run_times": {"this_property": ["Our DFT code, r²SCAN single point with Bader charges (4 atoms, 4,500 k-points): 74 s on 4 vCPUs (Intel Xeon)."]}}